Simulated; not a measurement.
{"formula": "MgCd3O4", "space_group": "Pmmm", "property": "point defect", "of": {"defect": "F on O's site", "site": ["O", "1e", 0, 0.5, 0]}, "method": {"name": "HSE06 supercell at one k-point, with the atoms held where r²SCAN left them after a search in PBEsol, and corrected for its size", "program": "VASP 6.6.1, with our DFT code for the band gap and the permittivities, and pydefect 0.10.1 for the correction"}, "notes": ["Only the nearest neighbours are listed, so longer bonds may be left out.", "A shallow level's depth isn't the hybrid's own, since the model takes its mass and permittivity from the study in r²SCAN.", "The remaining notes are on the crystal's structure and ground state.", "The gap of an oxide of Zn, Cd, In or tetravalent Sn in r²SCAN is often half the real one."], "caution": "Some of these results are doubtful; see the notes after them.", "structure": {"cell": {"a": 3.233, "b": 4.614, "c": 6.56}, "sites": [["Mg", "1a", 0, 0, 0], ["Cd", "1c", 0, 0, 0.5], ["Cd", "2t", 0.5, 0.5, 0.2448], ["O", "1e", 0, 0.5, 0], ["O", "1g", 0, 0.5, 0.5], ["O", "2s", 0.5, 0, 0.2247]], "relaxed_in": "r²SCAN", "starting_structure": "a calculated one from the Open Quantum Materials Database"}, "values": {"host_band_gap_eV": 1.29, "stable_charges": [1, 0], "further_charges_may_be_stable": true, "transition_levels": [{"charges": "+1/0", "above_valence_band_eV": 1.29, "below_conduction_band_eV": 0.0, "kind": "shallow donor"}]}, "ground_state": {"method": "r²SCAN", "program": "our DFT code", "energy_above_hull_meV_per_atom": 66, "magnetic_order": "none"}, "notes_on_the_results": {"notes": ["Charges from +1 to −1 were calculated, in a supercell of 80 atoms whose images lie 10.3 Å apart. There, at one mean-value k-point, away from Γ, VASP relaxed 13 defect structures with PBEsol, and then, with r²SCAN, the best at each charge that the defect held. A relaxation stops, often at its first step in the second functional, once it is predicted to gain under 4 meV more in the first or 8 meV in the second, and that gain is counted. One that runs out of steps may have up to 50 meV left. The size correction (after Kumagai and Oba) uses a static permittivity of 17 to 71 by axis. Of three sites it is on the one that is lowest at a charge of +1, by 0.06 and 0.36 eV in PBEsol. Its other charges were started only there, and on another site its levels may differ.", "VASP then ran HSE06 on two of the defect's structures and on the perfect cell, with the atoms held. Those are the states that were stable in r²SCAN or might become so, and the hybrid hasn't tested any other charge. The valence-band top is the perfect cell's highest level, moved by r²SCAN's step from its k-point to the true top, and the gap of 1.3 eV is HSE06's by our DFT code.", "As the Fermi level rises through the gap, the defect's charge goes from +1 to 0. (+1/0) is shallow: no deeper state of its electron was found, and a hydrogen-like model with a calculated band mass of 0.19 free-electron masses binds it by under 0.01 eV. No negative state was found to be stable in the gap.", "Counting from the valence-band top, the study from r²SCAN's energies, in the same gap, has (+1/0) shallow, under 0.01 eV from the conduction-band bottom by a hydrogen-like model.", "At a charge of +1, it has 1 Mg at 2.13 Å and 4 Cd at 2.37 Å, where O had 4 Cd at 2.28 Å and 2 Mg at 2.31 Å (of which 1 Mg is now 2.85 Å away), and lies 0.3 Å off the site.", "In HSE06 some of the charge is in a band at a charge of 0, so that state is left out.", "At a charge of −1 the extra electrons spread widely from each of the search's usual starting structures that settled in PBEsol, whose conduction band lies too low. So four distorted starting structures were relaxed again at a k-point where that band lies 1.06 eV higher. None gave a settled structure with those electrons localised in the gap. A DX centre isn't ruled out.", "These further numbers aren't settled. A state at a charge of 0 isn't counted, since some of the charge is in a band. If it is counted, then by HSE06's own states, at +1 and 0, (+1/0) lies 0.71 eV inside the conduction band. The energy of so spread an electron depends on the cell. At its one k-point, the perfect crystal's lowest empty level lies 0.98 eV above the conduction-band bottom, and the electron gains up to 0.13 eV by exchange with itself.", "Another form of this crystal is 5 meV per atom lower, so this one may be unstable to a distortion that this supercell can't hold."], "on_the_method": {"known_error": "Twenty donors' levels were 0.13 eV from measured ones on average, but the eight deeper than 0.1 eV were 0.3 off and the worst 1.2."}}, "run_times": {"this_property": ["Our DFT code, r²SCAN single point (8 atoms, 96 k-points): 7 s on 4 vCPUs (Intel Xeon).", "Our DFT code, HSE06 single point with band energies (8 atoms, 144 k-points, bands at 3 k-points): 56 s on 16 vCPUs (Intel Xeon).", "Our DFT code, r²SCAN single point with band energies (8 atoms, 250 k-points, bands at 4 k-points): 12 s on 4 vCPUs (Intel Xeon).", "Our DFT code, r²SCAN DFPT Γ-point phonons, permittivity and Born charges with their ground state (8 atoms, 360 k-points, further k-points of its own for the field's response): 77 s on 16 vCPUs (Intel Xeon).", "Our DFT code, r²SCAN DFPT Γ-point phonons with their ground state (8 atoms, 1,540 k-points): 74 s on 16 vCPUs (Intel Xeon).", "pydefect, finite-size charge corrections, 12 runs: 2 to 3 s each on 4 vCPUs, summing to 28 s.", "Its runs, timed or not, include those on the perfect crystal, and the semilocal search for the defect's structures."]}}